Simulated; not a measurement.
{"material": "amorphous Al₅₉Ge₄₁ oxide", "family": "silicate glasses and oxynitrides", "design": {"base": "Al", "second": "Ge", "second_percent": 41, "third": null, "third_percent": 0, "fourth": null, "fourth_percent": 0, "nitrogen": 0}, "nominal_atomic_percent": {"Al": 21.81, "Ge": 15.16, "O": 63.03}, "method": "One cell of this glass, which learned potentials quenched from the melt and DFT then relaxed. One cell's values scatter about the glass's. Springs kept the hot anions from pairing. So fast a quench leaves more disorder than a real glass has, and the composition may really crystallise or unmix. VASP then calculated the cells in r²SCAN+rVV10 at one k-point, without spin. A cell counts as relaxed if no force is over 0.15 eV/Å. A learned potential proposes how the ions follow a strain or a field, and directions in which it slides are pinned. That can leave one cell's modulus a fifth too high. The moduli are Voigt's averages, an upper bound. Neighbours are counted within 1.32 times the cation's usual distance to its three nearest anions, and their means are over the cations. The mean bond length averages each kind of bond's median. The formation energy is from the elements' crystals and molecules, whose runs had their own cutoff and k-meshes, with no correction. The electrons' responses are plain r²SCAN's. The spectrum is of independent electrons on a finer mesh, with the empty bands raised by HSE06's shift. Tauc's line is fitted where α is 30,000 to 200,000 per cm, and no gap is given where it ends well below the cells' lowest transitions. The index is at 633 nm, from ε∞ in a finite field, with that spectrum's dispersion.", "check_against_measurements": {"summary": "Against measurements on dense films and bulk glasses of oxides and oxynitrides, this method's mean error, and its root-mean-square error in a change, were: density 1% low and 5% (45 cases); Young's modulus 18% low and 21% (29 cases); index 1% high and 3% (34 cases); dielectric constant κ 3% low and 37% (76 cases); Tauc gap 13% low and 23% (31 cases, and 1 with no value). Over amorphous materials of all sorts, they were 1% high and 2% for 50 bond lengths, and 1% high and 13% for 53 coordination numbers. No formation energy or thermal conductivity was compared.", "properties": {"density": {"bar": "met", "least_change_taken_as_resolved": "12%"}, "Young's modulus": {"bar": "missed, with an error in a change of 21% (23% among films), against a bar of 11% and 64% for predicting no change", "least_change_taken_as_resolved": "26%"}, "refractive index": {"bar": "missed, with an error in a change of 4.1% among films, against a bar of 3.5% and 19% for predicting no change", "least_change_taken_as_resolved": "7%"}, "dielectric constant κ": {"bar": "missed, with an error in a change of 37% (45% among films), against a bar of 15% and 90% for predicting no change", "least_change_taken_as_resolved": "57%"}, "Tauc gap": {"bar": "missed, with an error in a change of 23%, against a bar of 9% and 39% for predicting no change", "least_change_taken_as_resolved": "26%"}, "mean bond length": {"bar": "missed, with an error in a change of 2.7% among films, against a bar of 2% and 22% for predicting no change", "least_change_taken_as_resolved": "4%"}, "mean coordination number": {"bar": "missed, with an error in a change of 13% (15% among films), against a bar of 10% and 69% for predicting no change", "least_change_taken_as_resolved": "17%"}}}, "atoms_in_the_cell": {"Al": 22, "Ge": 15, "O": 63}, "density_g_per_cm3": 3.584, "mean_coordination": 4.459, "mean_bond_length_angstrom": 1.79, "formation_energy_ev_per_atom": -2.515, "static_dielectric_constant": 8.842, "refractive_index": 1.686, "tauc_gap_ev": 4.65, "electronic_dielectric_constant": 2.79, "hse06_gap_between_levels_at_gamma_ev": 4.552, "failures": ["It gave no elastic constants. They came out unstable, which this method's noise can cause."], "structure_from_the_learned_potential": {"cubic_cell_side_angstrom": 10.771, "positions_angstrom": {"Al": [[9.654, 7.489, 8.528], [9.644, 4.904, 3.935], [3.547, 5.45, 7.378], [0.977, 3.72, 6.353], [6.739, 6.001, 3.928], [5.818, 0.823, 5.908], [3.149, 2.385, 4.376], [10.335, 2.592, 8.669], [2.482, 5.015, 2.132], [4.442, 2.896, 8.811], [10.734, 6.808, 1.735], [1.575, 1.744, 1.915], [6.277, 7.258, 8.933], [6.18, 3.873, 6.514], [0.14, 3.764, 1.318], [2.524, 0.791, 9.81], [3.203, 1.152, 6.762], [9.049, 1.838, 2.862], [5.409, 7.701, 6.056], [5.72, 0.152, 8.881], [5.324, 6.734, 1.601], [6.78, 0.021, 1.929]], "Ge": [[2.658, 9.074, 5.707], [10.678, 10.307, 9.23], [8.05, 9.84, 4.452], [8.227, 5.338, 1.075], [8.195, 7.243, 5.935], [3.636, 10.434, 2.906], [7.358, 3.224, 9.277], [7.924, 9.659, 9.832], [0.847, 5.058, 9.444], [4.213, 5.627, 10.128], [4.209, 5.334, 4.409], [8.769, 2.128, 5.6], [1.221, 6.22, 4.909], [1.977, 8.863, 0.496], [4.735, 9.138, 10.703]], "O": [[8.986, 0.714, 4.478], [5.569, 8.879, 9.17], [8.349, 5.824, 4.673], [9.465, 10.192, 10.497], [2.152, 10.547, 6.446], [0.503, 1.119, 8.839], [4.524, 3.83, 7.253], [10.033, 2.471, 6.704], [5.036, 6.447, 3.355], [7.153, 4.29, 7.894], [8.987, 3.158, 4.17], [0.187, 4.676, 5.089], [3.156, 9.202, 4.004], [2.765, 10.122, 1.423], [2.584, 5.307, 9.134], [0.677, 8.325, 1.404], [2.142, 1.797, 0.338], [7.627, 1.52, 2.035], [0.057, 6.564, 9.421], [6.671, 10.189, 0.235], [7.784, 9.611, 2.787], [1.535, 9.979, 9.934], [3.265, 8.028, 10.447], [5.19, 0.298, 2.656], [8.743, 2.249, 9.181], [9.02, 8.701, 5.329], [10.557, 1.952, 1.961], [5.985, 2.053, 9.184], [10.703, 6.418, 3.491], [5.781, 6.548, 10.599], [2.125, 2.487, 5.827], [0.535, 3.97, 8.038], [10.284, 9.075, 8.13], [2.529, 5.947, 3.709], [4.279, 6.268, 5.913], [3.056, 1.846, 8.458], [7.588, 4.32, 10.637], [5.978, 4.68, 4.949], [9.191, 6.738, 0.92], [1.616, 3.492, 2.339], [9.412, 4.405, 2.126], [6.642, 10.226, 5.365], [2.568, 1.137, 3.246], [1.028, 5.498, 1.125], [4.223, 10.766, 10.036], [0.018, 3.722, 10.326], [4.916, 0.547, 7.369], [4.16, 8.759, 6.506], [6.918, 5.804, 2.147], [4.335, 1.466, 5.244], [8.052, 7.895, 9.398], [1.418, 7.798, 5.66], [3.787, 3.829, 3.63], [7.413, 10.573, 8.459], [5.089, 8.499, 1.526], [7.012, 2.233, 6.048], [6.73, 7.306, 7.182], [9.326, 6.611, 7.075], [4.679, 6.311, 8.487], [4.597, 3.95, 10.145], [3.79, 5.751, 1.153], [6.683, 7.561, 4.813], [2.098, 5.209, 6.348]]}}, "structure_relaxed_by_dft": {"cubic_cell_side_angstrom": 10.763, "positions_angstrom": {"Al": [[9.646, 7.481, 8.523], [9.629, 4.893, 3.939], [3.547, 5.449, 7.377], [0.972, 3.717, 6.351], [6.717, 5.99, 3.93], [5.809, 0.825, 5.889], [3.139, 2.383, 4.354], [10.343, 2.596, 8.675], [2.489, 4.997, 2.154], [4.439, 2.894, 8.811], [10.727, 6.801, 1.745], [1.565, 1.737, 1.915], [6.277, 7.254, 8.929], [6.171, 3.865, 6.505], [0.132, 3.756, 1.325], [2.507, 0.792, 9.786], [3.202, 1.17, 6.752], [9.039, 1.833, 2.868], [5.407, 7.709, 6.057], [5.711, 0.149, 8.862], [5.318, 6.723, 1.605], [6.787, 0.042, 1.921]], "Ge": [[2.655, 9.08, 5.718], [10.675, 10.299, 9.215], [8.049, 9.821, 4.443], [8.216, 5.34, 1.077], [8.192, 7.222, 5.931], [3.65, 10.41, 2.899], [7.356, 3.211, 9.268], [7.915, 9.657, 9.822], [0.848, 5.063, 9.451], [4.202, 5.644, 10.125], [4.186, 5.342, 4.419], [8.772, 2.117, 5.606], [1.205, 6.222, 4.921], [1.984, 8.829, 0.482], [4.727, 9.14, 10.696]], "O": [[8.984, 0.708, 4.474], [5.574, 8.879, 9.16], [8.327, 5.8, 4.681], [9.463, 10.192, 10.49], [2.142, 10.559, 6.448], [0.529, 1.122, 8.843], [4.519, 3.827, 7.25], [10.047, 2.467, 6.705], [5.021, 6.443, 3.354], [7.15, 4.279, 7.882], [8.985, 3.149, 4.173], [0.183, 4.666, 5.087], [3.16, 9.186, 4.009], [2.81, 10.072, 1.401], [2.583, 5.319, 9.128], [0.681, 8.316, 1.407], [2.145, 1.778, 0.344], [7.617, 1.547, 2.028], [0.065, 6.578, 9.426], [6.664, 10.191, 0.238], [7.796, 9.618, 2.767], [1.539, 9.958, 9.922], [3.272, 7.993, 10.414], [5.199, 0.3, 2.651], [8.748, 2.24, 9.171], [9.024, 8.684, 5.325], [10.543, 1.947, 1.963], [5.979, 2.045, 9.185], [10.68, 6.418, 3.501], [5.787, 6.546, 10.598], [2.127, 2.491, 5.814], [0.541, 3.976, 8.038], [10.272, 9.068, 8.112], [2.513, 5.958, 3.712], [4.274, 6.284, 5.922], [3.051, 1.858, 8.449], [7.597, 4.321, 10.619], [5.952, 4.671, 4.948], [9.184, 6.742, 0.927], [1.607, 3.48, 2.344], [9.404, 4.406, 2.133], [6.636, 10.217, 5.355], [2.568, 1.12, 3.233], [1.029, 5.487, 1.135], [4.209, 10.759, 10.003], [0.015, 3.716, 10.323], [4.91, 0.568, 7.355], [4.168, 8.778, 6.512], [6.907, 5.796, 2.153], [4.333, 1.477, 5.225], [8.048, 7.885, 9.392], [1.408, 7.805, 5.673], [3.754, 3.841, 3.61], [7.409, 10.57, 8.441], [5.085, 8.487, 1.527], [7.005, 2.23, 6.041], [6.731, 7.297, 7.179], [9.336, 6.59, 7.072], [4.684, 6.313, 8.478], [4.598, 3.962, 10.13], [3.785, 5.738, 1.163], [6.672, 7.558, 4.807], [2.099, 5.207, 6.344]]}}, "run_times": ["melt and quench on the learned potential PET-MAD-S 1.6 (with VASP's single points, to correct its pressure), 6 runs (100 to 103 atoms): 3,358 to 7,110 s each on 4 vCPUs (AMD EPYC, Intel Xeon).", "r²SCAN+rVV10 relaxation in VASP, 6 runs (100 to 103 atoms): 318 to 709 s each on 16 vCPUs (AMD EPYC, Intel Xeon).", "r²SCAN response to a field in VASP, 4 runs (100 to 103 atoms): 975 to 1,806 s each on 16 vCPUs (AMD EPYC, Intel Xeon).", "r²SCAN+rVV10 force constants in VASP, 4 runs (100 to 103 atoms): 862 to 982 s each on 16 vCPUs (AMD EPYC, Intel Xeon).", "r²SCAN+rVV10 elastic constants in VASP, with no result: 2,014 s on 16 vCPUs (Intel Xeon).", "HSE06 levels in VASP, 4 runs (100 to 103 atoms): 139 to 210 s each on 16 vCPUs (AMD EPYC, Intel Xeon).", "r²SCAN optical spectrum in VASP, 4 runs (100 to 103 atoms): 459 to 1,032 s each on 16 vCPUs (AMD EPYC, Intel Xeon).", "r²SCAN+rVV10 elastic constants in VASP, 5 runs (100 to 103 atoms): 1,104 to 2,009 s each on 16 vCPUs (AMD EPYC, Intel Xeon)."]}